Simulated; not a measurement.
{"material": "amorphous Ge₃₀Si₂₉As₁₀Te₃₁", "family": "selector and phase-change alloys", "design": {"base": "Te", "second": "Si", "second_percent": 29, "third": "As", "third_percent": 10, "fourth": "Ge", "fourth_percent": 30}, "nominal_atomic_percent": {"As": 10.0, "Ge": 30.0, "Si": 29.0, "Te": 31.0}, "method": "One cell of this glass, which learned potentials quenched from the melt and DFT then relaxed. One cell's values scatter about the glass's. The melts were cooled under a load, which was chosen to bring six trial glasses near their measured densities. So fast a quench leaves more disorder than a real glass has, and the composition may really crystallise or unmix. VASP then calculated the cells in r²SCAN+rVV10 at one k-point, without spin. A cell counts as relaxed if no force is over 0.15 eV/Å. A learned potential proposes how the ions follow a strain or a field, and directions in which it slides are pinned. That can leave one cell's modulus a fifth too high. The moduli are Voigt's averages, an upper bound. Neighbours are counted within 0.4 Å of the sum of their covalent radii but not across four-membered rings, and their means are over the atoms. The mean bond length averages each kind of bond's median. The formation energy is from the elements' crystals and molecules, whose runs had their own cutoff and k-meshes, with no correction. The electrons' responses are plain r²SCAN's. The spectrum is of independent electrons on a finer mesh, with the empty bands raised by HSE06's shift. Tauc's line is fitted where α is 100,000 to 400,000 per cm. The index is at 1550 nm, from that spectrum alone. The index leaves out the defects' absorption, below the Tauc gap or under 0.25 eV in r²SCAN. A nearly gapless cell's index can be a fifth from the others'.", "check_against_measurements": {"summary": "Against measurements on chalcogenide films and glasses, this method's mean error, and its root-mean-square error in a change, were: density 3% low and 4% (32 cases, and 1 with no value); Young's modulus 14% low and 20% (32 cases); index 7% high and 11% (18 cases); dielectric constant κ 4% high and 24% (8 cases, and 2 with no value); Tauc gap 22% low and 29% (27 cases). Over amorphous materials of all sorts, they were 1% high and 2% for 50 bond lengths, and 1% high and 13% for 53 coordination numbers. Between like materials the Tauc gap did no better than predicting no change. There were too few cases to judge dielectric constant κ. No formation energy or thermal conductivity was compared.", "properties": {"density": {"bar": "met", "least_change_taken_as_resolved": "10%"}, "Young's modulus": {"bar": "missed, with an error in a change of 20%, against a bar of 13% and 44% for predicting no change", "least_change_taken_as_resolved": "22%"}, "refractive index": {"bar": "missed, with an error in a change of 11%, against a bar of 3.5% and 22% for predicting no change", "least_change_taken_as_resolved": "13%"}, "mean bond length": {"bar": "missed, with an error in a change of 2.7% among films, against a bar of 2% and 22% for predicting no change", "least_change_taken_as_resolved": "4%"}, "mean coordination number": {"bar": "missed, with an error in a change of 13% (15% among films), against a bar of 10% and 69% for predicting no change", "least_change_taken_as_resolved": "17%"}}, "failed": {"Tauc gap, between like materials": "an error in a change of 29%, against a bar of 9% and 24% for predicting no change"}}, "atoms_in_the_cell": {"As": 10, "Ge": 30, "Si": 29, "Te": 31}, "density_g_per_cm3": 4.564, "youngs_modulus_gpa": 41.693, "mean_coordination": 3.3, "mean_bond_length_angstrom": 2.52, "formation_energy_ev_per_atom": 0.108, "bulk_modulus_gpa": 28.264, "shear_modulus_gpa": 16.622, "failures": [], "structure_from_the_learned_potential": {"cubic_cell_side_angstrom": 14.098, "positions_angstrom": {"As": [[5.755, 10.996, 10.452], [13.747, 1.163, 10.349], [5.28, 1.962, 0.028], [3.22, 6.816, 1.126], [11.584, 9.78, 5.153], [1.18, 4.945, 9.606], [6.2, 6.956, 10.619], [4.726, 5.053, 1.906], [5.935, 8.132, 4.726], [7.098, 0.61, 9.937]], "Ge": [[5.094, 3.16, 11.946], [5.098, 10.437, 1.337], [10.563, 8.307, 8.793], [4.366, 9.666, 3.526], [1.918, 13.051, 2.036], [7.147, 4.454, 11.104], [7.289, 11.474, 0.864], [6.674, 7.276, 8.165], [8.901, 9.166, 5.215], [10.286, 5.956, 0.611], [5.286, 5.727, 4.25], [1.603, 2.537, 9.302], [4.681, 8.435, 14.004], [8.783, 2.216, 11.936], [3.713, 6.408, 10.188], [3.155, 4.677, 5.055], [1.735, 10.578, 13.609], [8.534, 9.571, 14.002], [8.356, 12.836, 2.649], [8.488, 0.25, 6.156], [9.423, 12.289, 10.036], [12.856, 1.931, 1.495], [8.278, 5.055, 8.841], [0.989, 9.416, 1.628], [6.863, 7.903, 12.883], [3.632, 1.858, 10.489], [3.149, 3.197, 7.189], [10.829, 10.262, 10.537], [1.89, 6.788, 4.785], [3.472, 12.053, 0.499]], "Si": [[3.453, 11.419, 4.933], [4.9, 0.455, 9.072], [12.22, 11.26, 2.154], [7.321, 12.638, 11.138], [12.019, 7.564, 5.757], [12.121, 11.697, 13.953], [11.419, 0.421, 4.232], [10.737, 12.933, 2.691], [4.015, 12.546, 9.957], [4.45, 10.809, 7.013], [0.802, 14.032, 12.158], [0.352, 11.374, 2.85], [13.66, 6.195, 4.732], [7.992, 13.259, 8.279], [3.1, 13.922, 11.619], [6.392, 11.501, 8.208], [14.016, 11.859, 12.548], [11.485, 4.222, 9.371], [12.542, 3.13, 11.174], [10.682, 10.096, 12.961], [4.612, 13.816, 13.399], [7.591, 1.23, 13.931], [13.323, 5.157, 8.237], [6.871, 13.165, 13.33], [13.084, 8.049, 1.63], [4.89, 8.458, 6.846], [8.128, 1.149, 2.172], [11.486, 9.197, 2.876], [2.606, 8.197, 2.925]], "Te": [[2.733, 3.527, 2.744], [11.112, 13.771, 6.546], [7.491, 4.375, 4.61], [10.988, 3.338, 13.175], [12.011, 7.854, 13.368], [6.205, 2.148, 3.453], [13.273, 5.603, 2.279], [10.237, 6.196, 10.485], [14.065, 4.979, 11.894], [13.472, 4.007, 5.991], [2.471, 11.162, 8.569], [3.492, 13.799, 3.994], [9.755, 6.53, 5.989], [1.206, 1.006, 0.382], [4.897, 1.194, 6.685], [9.192, 8.21, 2.115], [13.8, 0.942, 3.836], [8.115, 9.606, 7.894], [7.503, 12.074, 4.939], [13.211, 7.717, 8.054], [10.152, 2.405, 3.19], [3.06, 9.03, 12.019], [11.124, 14.037, 0.396], [9.838, 3.003, 7.978], [3.559, 5.095, 12.543], [2.523, 7.625, 7.154], [0.914, 10.998, 5.275], [7.73, 5.536, 13.722], [13.353, 10.959, 10.282], [4.999, 4.569, 8.559], [10.571, 0.319, 11.064]]}}, "structure_relaxed_by_dft": {"cubic_cell_side_angstrom": 14.096, "positions_angstrom": {"As": [[5.725, 11.025, 10.352], [13.904, 1.163, 10.28], [5.184, 1.848, 0.145], [3.159, 6.778, 1.074], [11.535, 9.809, 5.108], [1.26, 5.112, 9.708], [6.87, 7.115, 10.296], [4.688, 5.02, 1.889], [5.868, 8.214, 4.727], [7.127, 0.713, 9.941]], "Ge": [[5.234, 3.008, 12.049], [5.054, 10.373, 1.27], [10.292, 8.089, 8.94], [4.313, 9.685, 3.477], [1.877, 13.026, 1.938], [7.53, 3.762, 11.488], [7.257, 11.4, 0.846], [6.756, 7.514, 7.796], [8.83, 9.308, 5.117], [10.231, 5.901, 0.693], [5.275, 5.795, 4.23], [1.708, 2.709, 9.349], [4.658, 8.35, 13.928], [8.972, 1.968, 12.37], [4.394, 6.572, 10.186], [3.137, 4.808, 5.1], [1.717, 10.508, 13.507], [8.52, 9.513, 13.987], [8.308, 12.767, 2.645], [8.421, 0.334, 6.119], [9.385, 12.256, 10.018], [12.844, 1.847, 1.543], [8.141, 4.994, 9.42], [0.956, 9.426, 1.571], [6.863, 7.938, 12.732], [3.687, 1.899, 10.521], [3.158, 3.35, 7.228], [10.748, 10.168, 10.551], [1.824, 6.889, 4.811], [3.422, 11.976, 0.435]], "Si": [[3.417, 11.495, 4.829], [4.958, 0.54, 9.023], [12.16, 11.223, 2.141], [7.269, 12.679, 11.086], [11.891, 7.568, 5.679], [12.105, 11.652, 13.93], [11.395, 0.365, 4.269], [10.684, 12.885, 2.72], [4.054, 12.636, 9.884], [4.366, 10.992, 6.939], [0.843, 13.995, 12.124], [0.296, 11.379, 2.791], [13.617, 6.232, 4.748], [7.98, 13.353, 8.252], [3.125, 13.918, 11.589], [6.332, 11.649, 8.109], [13.993, 11.829, 12.521], [11.525, 4.129, 9.401], [12.636, 3.022, 11.183], [10.667, 10.017, 12.97], [4.585, 13.737, 13.382], [7.507, 1.082, 0.01], [13.347, 5.186, 8.344], [6.828, 13.074, 13.305], [13.079, 8.03, 1.633], [4.779, 8.624, 6.839], [8.104, 1.091, 2.29], [11.448, 9.147, 2.859], [2.571, 8.193, 2.869]], "Te": [[2.704, 3.515, 2.845], [11.008, 13.789, 6.61], [7.518, 4.436, 4.537], [11.136, 3.258, 13.281], [11.957, 7.755, 13.398], [6.169, 2.222, 3.424], [13.342, 5.585, 2.287], [10.367, 6.007, 10.703], [0.073, 4.843, 12.018], [13.475, 4.068, 6.05], [2.381, 11.469, 8.47], [3.461, 13.854, 3.86], [9.607, 6.604, 5.866], [1.204, 1.03, 0.344], [4.809, 1.318, 6.649], [9.124, 8.153, 2.113], [13.802, 0.851, 3.896], [8.145, 9.861, 7.75], [7.421, 12.108, 4.941], [12.938, 7.722, 8.073], [10.14, 2.371, 3.218], [2.97, 8.866, 11.92], [11.045, 13.947, 0.385], [9.736, 3.15, 8.002], [3.91, 5.144, 12.456], [2.409, 7.762, 7.199], [0.903, 10.99, 5.197], [7.662, 5.542, 13.69], [13.317, 10.741, 10.342], [5.158, 4.656, 8.419], [10.597, 0.331, 11.009]]}}, "run_times": ["melt and quench on a learned NEP in LAMMPS, and an anneal on PET-MAD-S 1.6, 6 runs (100 atoms): 1,315 to 1,754 s each on 4 vCPUs (AMD EPYC).", "r²SCAN+rVV10 relaxation in VASP, 6 runs (100 atoms): 326 to 775 s each on 16 vCPUs (AMD EPYC, Intel Xeon).", "a step, with no result, 4 runs: 91 to 109 s each on 16 vCPUs (AMD EPYC).", "r²SCAN+rVV10 elastic constants in VASP, 6 runs (100 atoms): 787 to 1,993 s each on 16 vCPUs (AMD EPYC, Intel Xeon).", "HSE06 levels in VASP, 4 runs (100 atoms): 157 to 167 s each on 16 vCPUs (AMD EPYC).", "r²SCAN optical spectrum in VASP, 4 runs (100 atoms): 496 to 581 s each on 16 vCPUs (AMD EPYC)."]}